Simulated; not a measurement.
{"formula": "MgZn2(AsO4)2", "space_group": "P2_1/c", "property": "point defect", "of": {"defect": "O vacancy", "site": ["O", "4e", 0.2753, 0.6365, 0.4595]}, "method": {"name": "HSE06 supercell at one k-point, with the atoms held where r²SCAN left them after a search in PBEsol, and corrected for its size", "program": "VASP 6.6.1, with our DFT code for the band gap and the permittivities, and pydefect 0.10.1 for the correction", "known_error": "Seven anion vacancies' levels were 0.5 eV from measured ones on average."}, "notes": ["Only the nearest neighbours are listed, so longer bonds may be left out.", "The remaining notes are on the crystal's structure and ground state.", "The gap in r²SCAN is typically 20 to 30% too narrow, by our tests."], "caution": "Some of these results are doubtful; see the notes after them.", "values": {"host_band_gap_eV": 4.89, "stable_charges": [2, 0], "further_charges_may_be_stable": true, "transition_levels": [{"charges": "+2/0", "above_valence_band_eV": 2.28, "below_conduction_band_eV": 2.61}]}, "structure": {"cell": {"a": 5.296, "b": 8.401, "c": 8.871, "beta": 119.76}, "sites": [["Mg", "2a", 0, 0, 0], ["Zn", "4e", 0.0175, 0.1388, 0.6127], ["As", "4e", 0.3536, 0.6939, 0.3062], ["O", "4e", 0.1762, 0.6278, 0.7436], ["O", "4e", 0.2132, 0.5668, 0.1357], ["O", "4e", 0.2753, 0.6365, 0.4595], ["O", "4e", 0.2847, 0.1982, 0.1155]], "relaxed_in": "r²SCAN", "starting_structure": "a calculated one from the Materials Project"}, "ground_state": {"method": "r²SCAN", "program": "our DFT code", "energy_above_hull_meV_per_atom": 0, "magnetic_order": "none"}, "notes_on_the_results": {"notes": ["Charges from +2 to 0 were calculated, in a supercell of 78 atoms whose images lie 9.9 Å apart. There, at one mean-value k-point, away from Γ, VASP relaxed ten defect structures with PBEsol, and then, with r²SCAN, the best at each charge that the defect held. A relaxation stops, often at its first step in the second functional, once it is predicted to gain under 4 meV more in the first or 8 meV in the second, and that gain is counted. One that runs out of steps may have up to 50 meV left. The size correction (after Kumagai and Oba) uses a static permittivity of 6.4 to 8.3 by axis. Of three sites it is on the one that is lowest at a charge of +2, by 0.22 and 1.76 eV in PBEsol. Its other charges were started only there, and on another site its levels may differ. Of the four sites that O has, only three were calculated.", "VASP then ran HSE06 on three of the defect's structures and on the perfect cell, with the atoms held. Those are the states that were stable in r²SCAN or might become so, and the hybrid hasn't tested any other charge. The valence-band top is the perfect cell's highest level, moved by r²SCAN's step from its k-point to the true top, and the gap of 4.9 eV is HSE06's by our DFT code.", "As the Fermi level rises through the gap, the defect's charge goes from +2 to 0. (+2/0) lies 2.28 eV above the valence-band top and 2.61 eV below the conduction-band bottom. It takes more than one electron at once (negative U), and there the charge +1 lies 0.64 eV higher. No negative state was found to be stable in the gap.", "Counting from the valence-band top, the study from r²SCAN's energies, in the same gap, has (+2/0) at 2.18 eV.", "At a charge of +2, one As atom nearby moves 1.1 Å away from the site, and then has 4 O at 1.67 to 1.84 Å. At a charge of 0, its nearest As (at first 1.68 Å away) moves about 0.35 Å inwards, and its nearest Mg (at first 2.02 Å away) moves about 0.15 Å outwards.", "No run was made at a negative charge, since the search stops where PBEsol shows no level of the defect's own for more electrons, so such a state isn't ruled out.", "HSE06 often makes so wide a gap too narrow, by a few tenths of an eV or, in the widest, by over 2 eV, so levels may lie further from one edge or both than is given, and one just inside the true gap may be missed."]}, "run_times": {"this_property": ["Our DFT code, r²SCAN single point (26 atoms, 36 k-points): 28 s on 4 vCPUs (Intel Xeon).", "Our DFT code, HSE06 single point with band energies (26 atoms, 20 k-points, bands at 4 k-points): 2.4 min on 16 vCPUs (Intel Xeon).", "Our DFT code, r²SCAN single point with band energies (26 atoms, 60 k-points, bands at 4 k-points): 6 s on 16 vCPUs (AMD EPYC).", "Our DFT code, r²SCAN DFPT Γ-point phonons, permittivity and Born charges with their ground state (26 atoms, 36 k-points, further k-points of its own for the field's response): 1.9 min on 16 vCPUs (Intel Xeon).", "pydefect, finite-size charge corrections, 10 runs: 3 s each on 4 vCPUs (AMD EPYC), summing to 30 s.", "Its runs, timed or not, include those on the perfect crystal, and the semilocal search for the defect's structures."]}}